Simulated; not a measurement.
{"material": "Al0.67Sc0.33N with Mg on 18.8% of the cation sites and compensating vacancies on 6.25% of the N sites, stress-free", "wanted": "its permittivity, stiffness and piezoelectric constants", "series": ["Wurtzites with 9 Mg on cation sites and 3 anion vacancies, in a cell of 48 formula units, stress-free: the host changes", "Al0.67Sc0.33N with 3n Mg on cation sites and n anion vacancies, in a cell of 48 formula units, stress-free: the number n changes", "Al0.67Sc0.33N with 9 X on cation sites and 3 anion vacancies, in a cell of 48 formula units, stress-free: the element X changes"], "method": "Plane-wave PAW DFT in our DFT code, at 0 K, in a neutral periodic cell of 48 formula units, Al23Sc16Mg9N45, with a smooth cutoff centred at 570 eV (510 in HSE06). Structures were searched with the learned potential PET-MAD, and relaxed on the forces of r²SCAN+rVV10. The cations are in one fixed quasi-random arrangement. Vacancies and guest anions are on the lowest sites that a search of the stress-free phase found. The cell's a and c are relaxed, and it keeps its hexagonal shape. Values in r²SCAN, PBEsol, LDA and HSE06 are each relaxed again in that functional, on its own lattice. Gaps are between the last filled and the first empty level on four k-points that include Γ, after a search for lower electronic states. Optical permittivities and Born charges are by perturbation theory, on k-points that our DFT code refines. The ions' harmonic response, the stiffness and the Berry phases are by finite differences on the k-point (¼, ¼, ¼), and in HSE06 on those four points.", "definitions": "Permittivities are relative and at fixed strain, stiffnesses are at fixed field, and piezoelectric constants are the proper ones. All are those of one domain, with no part from moving walls, hopping defects or a change of phase. Axis 3 is c, from a cation to the anion that it bonds along c, and the tensors are averaged about it. d33f = e33/C33 and e31f = e31 − e33·C13/C33 are a clamped film's, kt² = e33²/(e33² + ε₀·ε33·C33), and the sound speed is the longitudinal one at open circuit. The effective polar frequency is that at which one vibration with all the Born charges' strength would give the ions' part of the permittivity. The shifts are means along axis 3, for a field or a strain along it, and linearity is tested only there. Coordinations are Hoppe's effective ones.", "known_errors": ["Mean errors of r²SCAN+rVV10 against measurements at room temperature, with marks that were set beforehand: undoped wurtzites' stiffness, 5% on 15 values (mark 10%); undoped wurtzites' piezoelectric constants, 17% on 6 values (mark 20%); undoped wurtzites' static permittivity, 8% on 5 values (mark 15%); AlScN's stiffness, 5% on 14 values (mark 10%) and 8% on 6 changes with doping (mark 50%); AlScN's piezoelectric constants e, 10% on 11 values (mark 20%) and 22% on 2 changes with doping (mark 50%); AlScN's piezoelectric constants d, 13% on 7 values (mark 30%); d33 in wurtzite alloys other than AlScN, 57% on 4 values (mark 30%), which misses; their gain in d33, 37% on 6 changes with doping (mark 50%); AlN alloys' coupling, 36% on 7 values (mark 30%) and 65% on 2 changes with doping (mark 50%), which misses; AlN alloys' sound speed, 6% on 5 values (mark 7%) and 20% on 3 changes with doping (mark 50%); AlN alloys' static permittivity, 19% on 8 values (mark 20%); wurtzites' optical permittivity, 12% on 11 values (mark 10%) and 37% on 5 changes with doping (mark 50%), which misses.", "For AlN and its alloys alone, the sizes were off by these amounts: static permittivity −35 to +15% (9 values); constants e −13 to +24% (14 values); constants d −22 to +28% (9 values); coupling −4 to +94% (7 values); stiffness −16 to +14% (19 values); optical permittivity −6 to −3% (3 values).", "Most alloys' measured values are films' or resonators', and laboratories differ by up to about half, so that error may not all be the method's. Strained films, GaN's piezoelectric constants and hosts other than AlN, GaN and ZnO weren't checked against measurements.", "Against denser k-meshes, in three alloys, the semilocal permittivities, stiffnesses and e33 moved by 0.2% at most, and the shears' e by under 2%.", "In 8 polar cells VASP, along our DFT code's patterns of shifts, differed on average by 12.6% in the ions' part of ε33, 1.2% in e33 and 0.3% in C33.", "In 12 nitride alloys, the standard deviation between two or three quasi-random arrangements was 0 to 8% in e33, 1 to 12% in d33f and 0 to 5% in ε33."], "phases": {"wurtzite": {"static_permittivity_33": {"r²SCAN+rVV10": 14.98, "r²SCAN": 13.33, "HSE06": 16.63}, "static_permittivity_11": {"r²SCAN+rVV10": 9.38, "r²SCAN": 9.4, "HSE06": 9.13}, "optical_permittivity_33": {"r²SCAN+rVV10": 5.41, "r²SCAN": 5.27, "HSE06": 4.98}, "optical_permittivity_11": {"r²SCAN+rVV10": 5.01, "r²SCAN": 4.96, "HSE06": 4.7}, "e33_C_per_m2": {"r²SCAN+rVV10": 2.91, "r²SCAN": 2.7, "HSE06": 3.29}, "e31_C_per_m2": {"r²SCAN+rVV10": -0.48, "r²SCAN": -0.5, "HSE06": -0.44}, "e15_C_per_m2": {"r²SCAN+rVV10": -0.17, "r²SCAN": -0.18, "HSE06": -0.16}, "d33_pm_per_V": {"r²SCAN+rVV10": 58.7, "r²SCAN": 52.8, "HSE06": 67.1}, "d31_pm_per_V": {"r²SCAN+rVV10": -18.0, "r²SCAN": -16.7, "HSE06": -20.2}, "d15_pm_per_V": {"r²SCAN+rVV10": -1.9, "r²SCAN": -2.1, "HSE06": -1.9}, "d33f_pm_per_V": {"r²SCAN+rVV10": 25.7, "r²SCAN": 23.06, "HSE06": 29.51}, "e31f_C_per_m2": {"r²SCAN+rVV10": -3.14, "r²SCAN": -2.9, "HSE06": -3.49}, "thickness_coupling_kt2_percent": {"r²SCAN+rVV10": 36.0, "r²SCAN": 34.5, "HSE06": 39.7}, "C33_GPa": {"r²SCAN+rVV10": 113, "r²SCAN": 117, "HSE06": 111}, "C11_GPa": {"r²SCAN+rVV10": 238, "r²SCAN": 236, "HSE06": 240}, "C12_GPa": {"r²SCAN+rVV10": 127, "r²SCAN": 121, "HSE06": 124}, "C13_GPa": {"r²SCAN+rVV10": 104, "r²SCAN": 104, "HSE06": 103}, "C44_GPa": {"r²SCAN+rVV10": 87, "r²SCAN": 83, "HSE06": 88}, "sound_speed_along_c_km_per_s": {"r²SCAN+rVV10": 7.52, "r²SCAN": 7.6, "HSE06": 7.71}, "gap_eV": {"r²SCAN+rVV10": 1.56, "r²SCAN": 1.76, "HSE06": 2.4}, "lattice_constants_A": {"r²SCAN+rVV10": [3.364, 4.949], "r²SCAN": [3.355, 5.032], "HSE06": [3.361, 4.976]}, "no_value": {"PBEsol": "It had 1 of its 24 columns turn over. It ended with a mean buckling of -0.01 Å, 23 columns flat, and its atoms 0.15 Å rms sideways from their sites.", "LDA": "It had 1 of its 24 columns turn over. It ended with a mean buckling of -0.01 Å, 23 columns flat, and its atoms 0.15 Å rms sideways from their sites."}, "what_explains_them_in_r²SCAN+rVV10": {"c_over_a": 1.471, "mean_u": 0.4137, "least_and_most_buckling_of_a_column_A": [-0.03, 0.65], "volume_per_cation_site_A3": 24.25, "density_g_per_cm3": 3.123, "by_element": {"Al": {"coordination": 3.8, "bond_A": 1.895, "bader_charge_e": 2.47, "born_charge_11_33_e": [2.54, 2.64], "shift_against_N_pm_per_MV_per_cm": 0.36, "shift_against_N_pm_per_percent_of_strain": 1.46}, "Sc": {"coordination": 4.1, "bond_A": 2.097, "bader_charge_e": 1.88, "born_charge_11_33_e": [2.95, 3.13], "shift_against_N_pm_per_MV_per_cm": 0.54, "shift_against_N_pm_per_percent_of_strain": 1.9}, "Mg": {"coordination": 3.4, "bond_A": 2.059, "bader_charge_e": 1.68, "born_charge_11_33_e": [1.81, 2.07], "shift_against_N_pm_per_MV_per_cm": 0.6, "shift_against_N_pm_per_percent_of_strain": 2.26}, "N": {"coordination": 3.8, "bond_A": 1.969, "bader_charge_e": -2.27, "born_charge_11_33_e": [-2.71, -2.87]}}, "largest_shear_stress_that_the_held_shape_leaves_GPa": 1.4, "vacancies'_and_guest_anions'_sites": [{"what": "anion vacancy", "bonded_sites": ["Al", "Al", "Mg", "Mg"], "nearest_dopant_A": 2.0, "nearest_vacancy_A": 4.6}, {"what": "anion vacancy", "bonded_sites": ["Al", "Al", "Mg", "Sc"], "nearest_dopant_A": 2.0, "nearest_vacancy_A": 3.4}, {"what": "anion vacancy", "bonded_sites": ["Al", "Al", "Mg", "Mg"], "nearest_dopant_A": 2.0, "nearest_vacancy_A": 3.4}], "effective_polar_frequency_11_33_per_cm": [576, 412], "ions'_part_of_the_permittivity_33": {"linear": 9.57, "between fields of ±1 MV/cm": 9.6}, "with_the_ions_clamped": {"e33_C_per_m2": -0.25, "C33_GPa": 300}, "ions'_part_of_e33_C_per_m2": {"linear": 3.15, "between strains of ±0.5%": 3.2}}}}, "changes": {"from": "AlN with Sc on 33.3% of the cation sites, stress-free", "the wurtzite phase's static permittivity along c": {"r²SCAN+rVV10": 2.05, "r²SCAN": 0.44, "HSE06": 3.85, "methods_agree_on_the_sign": "yes"}, "the wurtzite phase's e33, in C/m²": {"r²SCAN+rVV10": 0.39, "r²SCAN": 0.29, "HSE06": 0.76, "methods_agree_on_the_sign": "yes"}, "the wurtzite phase's d33 with its plane clamped, in pm/V": {"r²SCAN+rVV10": 13.64, "r²SCAN": 11.74, "HSE06": 17.34, "methods_agree_on_the_sign": "yes"}, "the wurtzite phase's thickness coupling kt², in %": {"r²SCAN+rVV10": 15.0, "r²SCAN": 15.2, "HSE06": 18.3, "methods_agree_on_the_sign": "yes"}, "the wurtzite phase's C33, in GPa": {"r²SCAN+rVV10": -96, "r²SCAN": -96, "HSE06": -97, "methods_agree_on_the_sign": "yes"}}, "r²SCAN+rVV10_structure_of_the_wurtzite_phase": {"cell_A": [[10.091, 0.0, 0.0], [0.0, 11.652, 0.0], [0.0, 0.0, 9.898]], "fractional_positions": {"Al": "0.0078 0.0154 0.0002; 0.1694 0.2399 0.0087; 0.9981 0.1562 0.2537; 0.0267 0.0262 0.5240; 0.9994 0.1749 0.7587; 0.1556 0.9267 0.2588; 0.9993 0.4886 0.4244; 0.0049 0.7143 0.7619; 0.1673 0.9271 0.7551; 0.3403 0.1671 0.2634; 0.5031 0.4055 0.2690; 0.5090 0.2457 0.5073; 0.3477 0.4985 0.0149; 0.4917 0.7551 0.0092; 0.5090 0.9216 0.2579; 0.4663 0.7713 0.5212; 0.4976 0.9133 0.7559; 0.8376 0.2416 0.0032; 0.6693 0.1626 0.2572; 0.8392 0.2418 0.5057; 0.8335 0.9304 0.1791; 0.6799 0.4620 0.4705; 0.8347 0.9284 0.7645", "Sc": "0.1787 0.4027 0.2312; 0.0061 0.4968 0.0097; 0.1636 0.7596 0.0104; 0.1491 0.7525 0.4920; 0.3290 0.0029 0.0099; 0.5011 0.2594 0.9898; 0.3351 0.9995 0.4809; 0.3334 0.1631 0.7348; 0.5093 0.4284 0.7236; 0.3351 0.6733 0.2434; 0.3286 0.4990 0.4883; 0.3274 0.6687 0.7575; 0.6576 0.0093 0.9778; 0.8292 0.3989 0.2300; 0.8351 0.7546 0.9806; 0.6646 0.6755 0.2065", "Mg": "0.1604 0.2521 0.4980; 0.2007 0.3940 0.7747; 0.9854 0.6805 0.2618; 0.6527 0.0114 0.5186; 0.6764 0.1697 0.7459; 0.8170 0.4051 0.7546; 0.6620 0.4948 0.0101; 0.8208 0.6607 0.5712; 0.6538 0.6731 0.7736", "N": "0.0013 0.0023 0.1923; 0.1688 0.2234 0.2025; 0.9861 0.1576 0.4419; 0.1589 0.4175 0.4380; 0.9964 0.0046 0.7052; 0.1558 0.2400 0.7037; 0.0038 0.1717 0.9510; 0.1853 0.4073 0.9861; 0.9991 0.5022 0.2197; 0.1600 0.7680 0.2200; 0.9881 0.6426 0.4735; 0.1434 0.9291 0.4483; 0.1605 0.7703 0.7068; 0.0083 0.6610 0.9341; 0.1537 0.9294 0.9449; 0.3358 0.0013 0.2292; 0.5036 0.2486 0.2095; 0.3491 0.1726 0.4566; 0.5089 0.4037 0.4629; 0.3341 0.9842 0.6978; 0.5056 0.2549 0.6988; 0.3268 0.1690 0.9490; 0.4949 0.4309 0.9359; 0.3572 0.4931 0.2115; 0.4970 0.7707 0.1988; 0.3363 0.6794 0.4571; 0.5125 0.9061 0.4467; 0.3277 0.5051 0.6947; 0.4972 0.7582 0.6999; 0.3371 0.6625 0.9779; 0.4878 0.9051 0.9454; 0.6660 0.0032 0.2035; 0.8360 0.2245 0.1943; 0.6717 0.1756 0.4509; 0.8464 0.3973 0.4439; 0.6663 0.9885 0.7261; 0.8492 0.2453 0.6932; 0.6764 0.1780 0.9528; 0.8358 0.4056 0.9719; 0.6580 0.4978 0.2518; 0.8308 0.7727 0.1931; 0.6953 0.5304 0.6471; 0.8361 0.7664 0.7369; 0.6529 0.6710 0.9867; 0.8472 0.9357 0.9649"}}, "run_times": ["one phase's search with PET-MAD, and its r²SCAN+rVV10 relaxations in our DFT code, 2 runs (93 atoms): 2,830 to 7,855 s each on 8 vCPUs (Intel Xeon).", "r²SCAN+rVV10 relaxations and responses to fields and strains, for 1 phase, in our DFT code (93 atoms): 1,153 s on 16 vCPUs (Intel Xeon).", "the phases relaxed again in r²SCAN, in our DFT code, with steps from PET-MAD (93 atoms): 51 s on 8 vCPUs (AMD EPYC).", "r²SCAN relaxations and responses to fields and strains, for 1 phase, in our DFT code (93 atoms): 497 s on 16 vCPUs (AMD EPYC).", "the phases relaxed again in PBEsol, in our DFT code, with steps from PET-MAD (93 atoms): 94 s on 8 vCPUs (AMD EPYC).", "the phases relaxed again in LDA, in our DFT code, with steps from PET-MAD (93 atoms): 132 s on 8 vCPUs (AMD EPYC).", "HSE06 relaxations and responses to fields and strains, for 1 phase, in our DFT code (93 atoms): 14,070 s on 16 vCPUs (Intel Xeon)."]}